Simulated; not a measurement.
{"formula": "Ni2S3", "space_group": "R-3c", "property": "Bader charges", "method": {"name": "r²SCAN, with Bader's analysis of the density", "program": "our DFT code", "known_error": "In our tests on over 100 crystals, our DFT code's and VASP's mean charges of an element differed by 0.01 e in the median, and by about 0.3 e at most, in perchlorates, where our DFT code's match a calculation with all the electrons."}, "notes": ["A Bader charge is not an oxidation state: in a salt it's usually smaller, and in an alloy it also counts how the atoms share the space.", "Our own script averages the atoms' charges, and gives any maximum of the density on a bond between two like atoms of a non-metal or metalloid to those atoms.", "Electrons between the atoms, as in an electride, count as an atom's unless the density has a maximum there.", "The remaining notes are on the crystal's structure and ground state.", "Without a U, r²SCAN can turn an insulating sulfide or selenide with moments into a metal, as r²SCAN did GaV₄S₈ in our tests, though most such metals had no gap in HSE06 either."], "caution": "The crystal's structure or ground state is in some doubt; see the notes after the results.", "structure": {"cell": {"a": 5.79, "c": 15.363}, "sites": [["Ni", "12c", 0, 0, 0.1529], ["S", "18e", 0.3058, 0, 0.25]], "relaxed_in": "r²SCAN", "starting_structure": "a calculated one from the Alexandria database"}, "values": {"mean_charges_e": {"Ni": 0.74, "S": -0.49}, "mean_basin_volumes_Å3": {"Ni": 9.5, "S": 18.4}}, "ground_state": {"method": "r²SCAN", "program": "our DFT code", "energy_above_hull_meV_per_atom": 94, "magnetic_order": "antiferromagnetic"}, "notes_on_the_results": {"notes": ["The remaining notes are on the crystal's structure and ground state.", "DFT often gives a metal weak moments that the real one lacks, so this one's may not be real."]}, "run_times": {"this_property": ["Our DFT code, r²SCAN single point with Bader charges (10 atoms, 9×9×9 k-mesh, spin-polarised): 41 s on 16 vCPUs (AMD EPYC)."]}}